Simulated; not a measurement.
{"formula": "BaCa2Ge2", "space_group": "P2_1/m", "property": "plasma frequency and Fermi velocity", "method": {"name": "r²SCAN", "program": "The DFT code and BoltzTraP2 26.3.1", "known_error": "In our tests on 28 metals, its plasma frequencies missed the measured ones by 13% in the median and were mostly too high, most of all in the magnets Fe and FeSn, at 1.7 and 2.6 times the measured."}, "notes": ["BoltzTraP2 interpolated the bands from 1388 irreducible k-points. The sums over the Fermi surface are at 300 K, without spin–orbit coupling. The plasma frequency is Drude's, unscreened. All electrons are taken to have one mean free path λ, which isn't calculated. Correlations that make electrons heavier are left out."], "caution": "Some of these results are doubtful; see the notes after them.", "values": {"plasma_frequency_eV": 1.39, "rms_fermi_velocity_1e5_m_per_s": 2.95, "resistivity_times_mean_free_path_1e-16_ohm_m2": 93.7, "lowest_plasma_frequency_eV": 0.47, "highest_plasma_frequency_eV": 2.16, "resistivity_times_mean_free_path_along_best_axis_1e-16_ohm_m2": 47.1, "resistivity_times_mean_free_path_along_worst_axis_1e-16_ohm_m2": 430}, "structure": {"cell": {"a": 5.327, "b": 4.722, "c": 12.314, "beta": 95.74}, "sites": [["Ba", "2e", 0.1886, 0.25, 0.2471], ["Ca", "2e", 0.3331, 0.25, 0.88], ["Ca", "2e", 0.7507, 0.25, 0.5038], ["Ge", "2e", 0.2824, 0.25, 0.641], ["Ge", "2e", 0.8585, 0.25, 0.987]], "relaxed_in": "r²SCAN", "starting_structure": "a calculated one from the Alexandria database"}, "ground_state": {"method": "r²SCAN", "program": "dft", "energy_above_hull_meV_per_atom": 71, "magnetic_order": "none"}, "notes_on_the_results": {"notes": ["The plasma frequency is 2.16 eV along b, 0.95 at 2° from a and 0.47 at 2° from the normal to the ab plane, with a root mean square of 1.39. On their own k-mesh, these sums have 0.26 states per eV and atom at the Fermi level.", "The resistivity times λ is 47.1 × 10⁻¹⁶ Ω m² along b, 118 at 2° from a and 430 at 2° from the normal to the ab plane, with a harmonic mean of 93.7.", "In this method it has few carriers, whose number rests on a slight overlap of the bands, so these figures are only rough."]}, "run_times": {"this_property": ["r²SCAN single point with band energies, 7 runs (10 atoms, 144 k-points): from 12 s (bands at 75 k-points) to 47 s (bands at 1,388 k-points) on 16 vCPUs (AMD EPYC), summing to 2.7 min.", "BoltzTraP2, band interpolation and Boltzmann transport, 4 runs (10 atoms, 5 bands): from 3 s (75 irreducible k-points) to 11 s (1,388 irreducible k-points) on 4 vCPUs (Intel Xeon), summing to 21 s.", "Together these used 44 vCPU-minutes."]}}